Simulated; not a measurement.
{"formula": "Co2ZnGa", "space_group": "I4/mmm", "property": "electric field gradients and quadrupole couplings", "method": {"name": "r²SCAN", "program": "dft", "known_error": "In our tests on 74 crystals, none a known magnet or with a U, 83 quadrupole couplings lay typically 10% from the measured ones, but small ones can be far off, and in four salts with nearly degenerate d orbitals Fe's Mössbauer splittings were mostly 1.6 to 3 times too large."}, "notes": ["The gradients are for atoms at rest. Vzz is the tensor's principal value of largest size. A coupling is the size of eQVzz/h, for the isotope's tabulated quadrupole moment Q (Stone, IAEA, INDC(NDS)-0833, 2021).", "The gradients are those of the magnetic state, whose order, uneven filling of the orbitals or slight distortion can give a site a gradient or an asymmetry that the structure's symmetry forbids. Where it makes a site's atoms differ, the largest is given. An NQR line leaves out the hyperfine field of that order, which would split it.", "The remaining notes are on the crystal's structure and ground state.", "r²SCAN puts the magnetic metals Cr, Fe and Co too low in energy beside many of their compounds, so one that has been made can seem unstable, most of all where that element is among its competing phases.", "r²SCAN can give a metal moments that are too large, or that the real one lacks, and can choose the wrong order."], "caution": "Some of these results are doubtful; see the notes after them.", "structure": {"cell": {"a": 3.971, "c": 5.958}, "sites": [["Co", "4d", 0, 0.5, 0.25], ["Zn", "2a", 0, 0, 0], ["Ga", "2b", 0, 0, 0.5]], "relaxed_in": "r²SCAN", "starting_structure": "a calculated one from the Open Quantum Materials Database"}, "values": {"sites": {"Co": {"Vzz_1e21_V_per_m2": 0.0}, "Zn": {"Vzz_1e21_V_per_m2": -0.55, "asymmetry": 0.0, "isotope": "67Zn", "quadrupole_coupling_size_MHz": 1.63, "highest_NQR_line_MHz": 0.489}, "Ga": {"Vzz_1e21_V_per_m2": -0.91, "asymmetry": 0.0, "Vzz_axis": "along c", "isotope": "69Ga", "quadrupole_coupling_size_MHz": 3.74, "highest_NQR_line_MHz": 1.87}}}, "ground_state": {"method": "r²SCAN", "program": "dft", "energy_above_hull_meV_per_atom": 49, "magnetic_order": "antiferromagnetic"}, "notes_on_the_results": {"notes": ["By Löwdin's projections, Ga's p orbital along the axis of Vzz holds 1.01 electrons, and the two across it 0.99 each on average. These counts move charge from anions to cations, so they compare only between sites with like neighbours, and to about 0.03 electron. In our tests an imbalance of under 0.2 electron followed the gradient poorly.", "At Co, Vzz is under 0.005 in size, and is counted as zero.", "At Zn, a coarser mesh of k-points may change the gradient by up to a quarter, or by 0.04 × 10²¹ V/m² where it is small.", "The remaining notes are on the crystal's structure and ground state.", "The crystal's relaxation began in space group Fm-3m with 4 atoms in the primitive cell, and didn't keep that symmetry.", "Against the structure on which the magnetic orders were first compared, the lowest one's relaxation strains the crystal by up to 4.9%."]}, "run_times": {"this_property": ["r²SCAN single point with electric field gradients, 2 runs (8 atoms, spin-polarised): 55 s (2,016 k-points) and 77 s (4,050 k-points) on 16 vCPUs (AMD EPYC).", "r²SCAN single point (8 atoms, 2,916 k-points, spin-polarised): 68 s on 16 vCPUs (AMD EPYC).", "Together these used 53 vCPU-minutes."]}}